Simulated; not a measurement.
{"formula": "Ca4Ag3Au", "space_group": "Pmm2", "property": "optical response and colour of a metal", "method": {"name": "r²SCAN", "program": "dft", "known_error": "In our tests on 21 metals, its reflectance near 633 nm missed the measured one by 4 percentage points in the median, but by 19 to 28 in copper, TiN and AuAl₂, and in an earlier test by 38 in VN."}, "notes": ["The spectrum is that of independent particles, without local fields or spin–orbit coupling. The free electrons' damping isn't calculated, but taken as 0.1 eV. The transitions between bands are smeared by 0.1 eV, and their lifetimes, which would smooth peaks and dips, are left out.", "A reflectance is a flat surface's at normal incidence, and the colour is that of its mirror reflection in daylight. They and ε are means over polarisations. The film is free-standing and has that mean ε, and the sunlight is AM1.5G. The sphere is far smaller than the wavelength, and a value for a range is a mean over photon energy.", "r²SCAN puts the filled d bands of Ag too high, so any transitions from them begin too low, in a true metal by some tenths of an eV.", "The lowest plasmon is taken as the first energy at which ε₁ rises through zero with an ε₂ under 2, or under 5 if that zero is sharp. The strongest peak of energy loss can lie far higher. Over 8 eV ε₁ often grazes zero, so the plasmon can be many eV wide, and another zero could have counted. Its energy hasn't been tested against measurement."], "structure": {"cell": {"a": 4.062, "b": 4.627, "c": 11.209}, "sites": [["Ca", "1a", 0, 0, 0], ["Ca", "1b", 0, 0.5, 0.2754], ["Ca", "1c", 0.5, 0, 0.4979], ["Ca", "1d", 0.5, 0.5, 0.7862], ["Ag", "1a", 0, 0, 0.7137], ["Ag", "1b", 0, 0.5, 0.5666], ["Ag", "1c", 0.5, 0, 0.2149], ["Au", "1d", 0.5, 0.5, 0.0626]], "relaxed_in": "r²SCAN", "starting_structure": "a calculated one from the Open Quantum Materials Database"}, "values": {"unscreened_plasma_energy_of_free_electrons_eV": 4.65, "least_unscreened_plasma_energy_over_polarisations_eV": 4.13, "polarisation_of_plasmon_and_onset": "along b", "lowest_plasmon_eV": 8.29, "interband_onset_eV": null, "reflectance_percent": {"450 nm": 62, "550 nm": 65, "633 nm": 65, "650 nm": 66}, "permittivity_at_633_nm": {"ε1": -8.9, "ε2": 10}, "interband_ε2": {"0.5 eV": 38, "0.75 eV": 43, "1 eV": 26, "1.25 eV": 17, "1.5 eV": 11, "2 eV": 9.7, "3 eV": 3.5, "5 eV": 3.3}, "plasmonic_quality_−ε1/ε2_at_633_nm": 0.87, "colour_CIELAB": {"L*": 84, "a*": 0, "b*": 1, "C*": 1}, "sunlight_absorbed_by_an_opaque_piece_percent": 31, "daylight_through_a_10_nm_film_percent": 41, "width_of_hyperbolic_range_eV": 0.0, "absorption_of_a_small_sphere_in_water_um2_per_um3": {"400 to 700 nm": 39, "700 to 1350 nm": 6.2}, "mean_interband_ε2_from_800_to_2500_nm": 27}, "ground_state": {"method": "r²SCAN", "program": "dft", "energy_above_hull_meV_per_atom": 1, "magnetic_order": "none"}, "notes_on_the_results": {"notes": ["The DFT code found the electrons' ground state again for the spectrum, with its own PAW datasets, at the structure that an earlier build had relaxed. The spectrum's ε₁ includes, at each photon energy, the part from the empty bands above those that are summed, and from the atoms' cores where their datasets allow that.", "The free electrons' plasma energy is 4.65 eV (4.1 along a, 5.5 along b and 4.1 along c). The plasmon is given for light polarised along b, where the crystal conducts best. That polarisation's ε₁ first rises through zero at 3.94 eV, but with an ε₂ of 2.1 that is too damped to count as a plasmon. With such a loss a zero counts only if its width is under a fifth of its energy, and this one's width is 0.92 eV. The lowest zero that is sharp, or has little loss, is the plasmon at 8.29 eV. By axis, the lowest plasmons are: 3.89 eV along a, none under 8 eV (a zero at 3.94 eV is too damped) along b and none under 8 eV (a zero at 4.19 eV is too damped) along c.", "Up to 8 eV, the mean ε₂ of the transitions between bands has a local peak of 3.7 at 6.4 eV. For light polarised along b, the ε₂ of the transitions between bands is already over 1 at 0.3 eV, the lowest energy that is looked at, so no onset is given. A clear window, in which it stays under 1 just above the plasmon, is looked for only where the plasmon lies under 5 eV.", "At 633 nm, depending on the polarisation, it reflects 65% along a, 63% along b and 68% along c, a contrast of 5 points.", "Between 0.5 and 5 eV, a small sphere of it in water absorbs with its most prominent peak at 3.33 eV, where its cross-section for each volume is 138 μm² per μm³ and ε is −3.1 + 2.3i for the polarisation that absorbs most. The sphere's plasmon needs ε₁ near −3.5 and a small ε₂.", "From 5.62 eV to 6.39 eV, ε₁ is negative for one polarisation and positive for another, and that is the widest of several such stretches. But to count as hyperbolic it has to be larger in size than ε₂ in both, and no such range is 0.05 eV wide. Within that stretch it comes nearest at 6.12 eV, where ε is 1.1 + 4.3i along a, 0.17 + 3.1i along b and −0.59 + 3.2i along c."]}, "run_times": {"this_property": ["r²SCAN single point with independent-particle optics (8 atoms, 288 k-points, 81 empty bands, k·p interpolation between 144 of the k-points): 59 s on 16 vCPUs (Intel Xeon)."]}}